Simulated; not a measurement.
{"material": "amorphous SiO₂/largely crystalline HfO₂ with an oxide layer of 50% Be and 50% P", "family": "dipole layers between amorphous silica and largely crystalline hafnia", "design": {"dopant": "Be", "codopant": "P", "share": 50}, "added_cations_1e14_per_cm2": {"Be": 3.63, "P": 3.63}, "method": "Learned potentials made this structure. NEP89 quenched the two films, and PET-MAD relaxed them, and then, with every mass set to 25 u, melted the middle of the stack at 5000 K, held it at 3200 K for 4.5 ps, cooled it to 1400 K in 9 ps and then to 100 K, and relaxed it. r²SCAN at 500 eV (PAW, Γ point, dipole correction) then relaxed it for up to 12 steps, towards 0.12 eV/Å. Atoms tagged 0 stayed where the potentials put them, and those tagged 2 moved as one body. The undoped stacks' and crystalline oxides' values were calculated beforehand in the DFT code, with the same PAW files. A threshold shift is the vacuum step of a blank, which is the same stack with a layer of HfO₂, less this stack's. In trials with P alone, no chain of bonds joined the silica to the hafnia in 3 of 16 cells. The shift of such a cell is that of two separate faces with the oxide between them, and not of a bonded gate stack.", "check_against_measurements": "This method missed its check: for six elements, differences between mean shifts were 0.32 V off, where 0.25 was allowed and predicting no change gives 0.44. That supports a large change's direction, and not its size. The other quantities are unchecked. No measured shift was compared for Be. No measured shift was compared for P.", "limits": "There is no silicon channel, gate metal or fixed charge, and the layer was put at the interface by hand. The potentials have no explicit long-range electrostatics. PET-MAD's energies favour large dipoles more than r²SCAN's do, so it probably exaggerates differences between layers. The slab's free faces can set its gap. The melt's height is fixed by an assumed volume for each oxide, which the added thickness mostly repeats.", "note": "This is one small glass. Its step scatters from glass to glass by 0.6 to 1.2 V, depending on the layer, so only the mean of many is a prediction. A state's shares are as the DFT code divides it among the atoms, and another division would give other shares.", "zero_of_the_shifts": "The blank only adds HfO₂ to HfO₂, which should shift nothing, yet its vacuum step lies 0.26 ± 0.05 V from that of the stack with no layer, for an unknown cause. So the zero of these shifts is unsure by about that much, and those from the blank were mostly more negative than the measured ones. This layer's mean shift is negative from the blank and positive from the stack with no layer, so the calculation doesn't show which way it moves a threshold.", "threshold_shift_of_all_cells_V": {"mean": -0.254, "standard_error": 0.106, "cells": 126, "mean_from_the_stack_with_no_layer": 0.026}, "r2SCAN": {"vacuum_step_hafnia_less_silica_eV": -2.57, "slab_gap_eV": 3.929, "highest_filled_state_shares": {"O": 0.94, "Si": 0.02, "Hf": 0.02, "P": 0.0, "Be": 0.02}, "lowest_empty_state_shares": {"O": 0.39, "Si": 0.0, "Hf": 0.6, "P": 0.0, "Be": 0.0}, "threshold_shift_V": 0.646, "largest_force_left_eV_per_angstrom": 0.06, "dopants": {"Be": {"effective_coordination_number": 3.44, "oxygen_bond_angstrom": 1.595, "share_of_its_oxygens_on_Si": 0.3, "share_of_its_oxygens_on_Hf": 0.6}, "P": {"effective_coordination_number": 3.95, "oxygen_bond_angstrom": 1.538, "share_of_its_oxygens_on_Si": 0.06, "share_of_its_oxygens_on_Hf": 0.88}}, "Si_O_Si_bridges": 46, "oxygens_on_one_Si": 4, "O_O_bonds": 0}, "structure_from_the_learned_potentials": {"cell_angstrom": [10.5, 10.5, 29.0], "elements": "O O O O O Si O Si O O O O Si O Si O Si O Si O O O O Si O Si Si Si O Si O O O Si O Si Si O Si Si O O Si O O Si O Si O O O O O O O Si Si O O O O Si O O O O O O Si O O Si O O O O Hf O Hf Hf Hf Hf O O O O O O O Hf O O O O O O Hf O Hf Hf O O O O O O Hf O O O O Hf O Hf O O O Hf O Hf O O O O Hf O O O O O Hf Hf Hf O O Hf Hf O O Hf O Hf Hf Hf O O P P O O O Be O O P O P Be O Be O O O O Be O", "tags": "1110100010101001100111111110100100011111110100100011001110100000010000101121112222212122212111212212111121221121212122222211221222121111121121121111111111111111111111", "positions_angstrom": [[3.935, 2.08, 10.087], [2.612, 7.839, 10.079], [5.754, 6.03, 11.521], [7.817, 4.798, 8.073], [7.21, 3.975, 14.903], [1.522, 1.25, 6.322], [5.402, 3.393, 7.816], [4.64, 0.647, 6.453], [6.055, 10.332, 13.174], [2.52, 8.545, 5.502], [4.084, 4.801, 9.823], [1.077, 5.396, 6.803], [4.33, 0.622, 9.48], [9.558, 6.74, 8.034], [8.636, 4.002, 6.917], [9.6, 0.901, 9.558], [2.955, 7.766, 11.683], [3.071, 0.876, 6.208], [10.462, 2.067, 8.676], [4.145, 8.78, 12.143], [1.704, 8.252, 12.58], [7.65, 6.758, 9.888], [2.313, 4.18, 15.961], [9.673, 5.208, 11.562], [0.22, 1.274, 11.89], [0.117, 8.049, 12.37], [4.878, 10.22, 12.094], [1.106, 8.886, 6.219], [8.182, 5.429, 12.123], [4.436, 5.568, 5.821], [0.708, 10.421, 5.759], [0.694, 2.894, 9.864], [4.964, 9.688, 5.82], [10.241, 6.297, 6.615], [1.336, 2.779, 5.717], [7.599, 0.211, 13.391], [4.421, 5.181, 11.363], [8.261, 0.452, 11.931], [3.706, 2.424, 11.678], [9.663, 0.308, 11.118], [10.368, 3.908, 12.206], [9.562, 4.947, 9.968], [2.011, 4.146, 6.349], [10.121, 9.256, 11.368], [1.316, 8.785, 7.846], [4.153, 4.334, 8.301], [2.224, 2.936, 11.997], [5.995, 3.208, 6.292], [0.04, 7.7, 5.837], [4.352, 5.691, 7.442], [10.49, 6.592, 11.691], [9.836, 7.92, 13.815], [7.597, 3.036, 6.186], [9.241, 5.176, 5.947], [2.968, 10.256, 9.346], [0.732, 2.747, 11.471], [7.244, 6.612, 11.472], [9.753, 3.099, 7.658], [7.446, 7.982, 12.243], [5.626, 4.54, 5.427], [3.855, 8.33, 7.741], [4.02, 8.399, 6.111], [4.667, 7.1, 5.375], [5.421, 1.825, 5.688], [1.115, 1.322, 7.867], [5.346, 10.434, 10.544], [2.792, 3.655, 7.702], [5.012, 0.698, 8.038], [2.661, 8.774, 8.763], [3.067, 4.83, 5.307], [4.59, 3.728, 12.097], [8.626, 5.834, 9.003], [7.042, 7.876, 18.732], [6.033, 3.173, 19.368], [2.259, 2.188, 23.692], [3.709, 5.455, 17.769], [3.88, 9.827, 19.64], [5.741, 0.285, 20.029], [7.509, 8.586, 23.265], [2.257, 5.999, 22.169], [0.508, 8.587, 23.267], [0.509, 3.335, 23.267], [7.509, 7.112, 21.877], [9.407, 0.547, 20.083], [0.508, 9.837, 21.682], [2.277, 9.08, 16.93], [0.509, 1.864, 21.877], [5.76, 7.44, 23.691], [0.509, 4.587, 21.684], [2.489, 7.253, 18.155], [9.256, 9.88, 23.638], [4.541, 8.178, 18.502], [2.277, 5.803, 19.824], [0.583, 7.703, 18.414], [9.258, 2.188, 23.69], [7.618, 5.461, 17.6], [4.009, 8.585, 23.268], [7.508, 1.863, 21.876], [5.713, 1.607, 18.092], [5.758, 5.999, 22.169], [4.02, 2.918, 18.017], [3.982, 0.497, 18.078], [5.69, 5.63, 20.05], [9.994, 5.387, 15.109], [2.258, 7.439, 23.693], [9.174, 8.607, 19.505], [5.757, 0.75, 22.166], [9.258, 7.438, 23.692], [2.269, 3.269, 19.841], [2.378, 8.522, 19.813], [4.006, 4.585, 21.686], [0.523, 9.428, 19.622], [7.508, 9.836, 21.681], [0.209, 4.04, 16.211], [4.006, 9.835, 21.684], [1.998, 1.054, 16.314], [2.256, 9.88, 23.641], [2.258, 0.75, 22.167], [0.509, 7.113, 21.878], [9.258, 0.751, 22.166], [5.758, 2.19, 23.692], [5.758, 4.631, 23.643], [7.725, 1.167, 18.517], [9.202, 5.805, 19.977], [7.508, 3.335, 23.267], [4.008, 1.863, 21.878], [9.255, 7.789, 16.282], [4.008, 7.112, 21.881], [7.506, 4.586, 21.684], [2.255, 4.63, 23.644], [9.209, 7.008, 18.117], [9.259, 6.0, 22.168], [7.636, 9.926, 19.516], [0.643, 2.91, 17.97], [9.073, 2.726, 16.001], [2.325, 1.831, 18.299], [4.013, 4.365, 19.522], [9.258, 4.629, 23.64], [2.221, 0.554, 20.002], [7.427, 4.627, 19.548], [5.759, 9.881, 23.64], [0.448, 4.291, 19.512], [6.649, 5.697, 15.787], [4.008, 3.335, 23.268], [3.283, 6.19, 11.953], [0.258, 9.905, 15.529], [1.305, 10.209, 16.572], [3.315, 5.315, 16.213], [8.188, 9.551, 14.357], [0.031, 5.326, 17.769], [4.64, 5.168, 15.471], [8.903, 1.804, 19.254], [5.832, 7.499, 16.506], [6.283, 9.808, 17.622], [7.674, 2.607, 15.381], [2.6, 6.658, 16.102], [5.923, 8.317, 17.753], [7.945, 8.062, 13.671], [7.685, 6.776, 14.586], [9.565, 8.979, 15.16], [6.579, 2.091, 16.333], [3.948, 1.024, 12.455], [7.753, 1.657, 14.166], [9.085, 3.277, 19.599], [9.323, 6.745, 14.956], [0.586, 0.063, 17.965]]}, "structure_after_r2SCAN": {"cell_angstrom": [10.5, 10.5, 29.0], "elements": "O O O O O Si O Si O O O O Si O Si O Si O Si O O O O Si O Si Si Si O Si O O O Si O Si Si O Si Si O O Si O O Si O Si O O O O O O O Si Si O O O O Si O O O O O O Si O O Si O O O O Hf O Hf Hf Hf Hf O O O O O O O Hf O O O O O O Hf O Hf Hf O O O O O O Hf O O O O Hf O Hf O O O Hf O Hf O O O O Hf O O O O O Hf Hf Hf O O Hf Hf O O Hf O Hf Hf Hf O O P P O O O Be O O P O P Be O Be O O O O Be O", "tags": "1110100010101001100111111110100100011111110100100011001110100000010000101121112222212122212111212212111121221121212122222211221222121111121121121111111111111111111111", "positions_angstrom": [[3.894, 2.092, 10.079], [2.638, 7.826, 10.07], [5.785, 6.0, 11.536], [7.817, 4.798, 8.073], [7.184, 4.229, 14.608], [1.522, 1.25, 6.322], [5.402, 3.393, 7.816], [4.64, 0.647, 6.453], [6.034, 10.438, 13.149], [2.52, 8.545, 5.502], [4.092, 4.809, 9.826], [1.077, 5.396, 6.803], [4.309, 0.639, 9.468], [9.558, 6.74, 8.034], [8.636, 4.002, 6.917], [9.571, 0.923, 9.492], [2.991, 7.777, 11.666], [3.071, 0.876, 6.208], [10.462, 2.067, 8.676], [4.182, 8.779, 12.143], [1.728, 8.316, 12.518], [7.632, 6.769, 9.85], [2.295, 4.438, 15.698], [9.699, 5.276, 11.547], [0.126, 1.315, 11.876], [0.159, 8.121, 12.219], [4.856, 10.246, 12.075], [1.106, 8.886, 6.219], [8.237, 5.583, 12.134], [4.436, 5.568, 5.821], [0.708, 10.421, 5.759], [0.681, 2.901, 9.868], [4.964, 9.688, 5.82], [10.241, 6.297, 6.615], [1.336, 2.779, 5.717], [7.571, 0.375, 13.24], [4.432, 5.18, 11.365], [8.189, 0.489, 11.757], [3.663, 2.427, 11.669], [9.628, 0.343, 11.029], [10.367, 3.966, 12.211], [9.537, 4.943, 9.978], [2.011, 4.146, 6.349], [10.142, 9.307, 11.221], [1.316, 8.785, 7.846], [4.153, 4.334, 8.301], [2.182, 2.926, 12.018], [5.995, 3.208, 6.292], [0.04, 7.7, 5.837], [4.352, 5.691, 7.442], [10.559, 6.643, 11.587], [9.813, 8.088, 13.618], [7.597, 3.036, 6.186], [9.241, 5.176, 5.947], [2.956, 10.256, 9.353], [0.694, 2.772, 11.472], [7.233, 6.681, 11.428], [9.753, 3.099, 7.658], [7.368, 8.11, 12.103], [5.626, 4.54, 5.427], [3.855, 8.33, 7.741], [4.02, 8.399, 6.111], [4.667, 7.1, 5.375], [5.421, 1.825, 5.688], [1.115, 1.322, 7.867], [5.331, 10.465, 10.536], [2.792, 3.655, 7.702], [5.012, 0.698, 8.038], [2.661, 8.774, 8.763], [3.067, 4.83, 5.307], [4.559, 3.722, 12.099], [8.626, 5.834, 9.003], [7.056, 8.17, 18.438], [6.038, 3.47, 19.062], [2.269, 2.51, 23.369], [3.706, 5.757, 17.443], [3.884, 10.139, 19.319], [5.749, 0.596, 19.707], [7.519, 8.907, 22.942], [2.267, 6.321, 21.847], [0.518, 8.908, 22.944], [0.519, 3.657, 22.944], [7.519, 7.434, 21.554], [9.421, 0.859, 19.757], [0.518, 10.159, 21.36], [2.321, 9.371, 16.642], [0.519, 2.186, 21.554], [5.769, 7.762, 23.368], [0.519, 4.909, 21.361], [2.493, 7.558, 17.839], [9.266, 10.201, 23.315], [4.559, 8.474, 18.228], [2.324, 6.123, 19.533], [0.596, 7.984, 18.14], [9.267, 2.51, 23.368], [7.609, 5.719, 17.31], [4.019, 8.907, 22.945], [7.517, 2.185, 21.554], [5.718, 1.898, 17.786], [5.768, 6.321, 21.846], [4.036, 3.228, 17.706], [3.988, 0.796, 17.753], [5.696, 5.937, 19.733], [9.979, 5.616, 14.848], [2.268, 7.761, 23.37], [9.188, 8.915, 19.204], [5.767, 1.072, 21.844], [9.268, 7.76, 23.369], [2.274, 3.586, 19.503], [2.387, 8.843, 19.492], [4.016, 4.907, 21.363], [0.534, 9.734, 19.304], [7.518, 10.158, 21.358], [0.194, 4.269, 15.919], [4.016, 10.157, 21.361], [2.015, 1.336, 15.99], [2.266, 10.202, 23.318], [2.267, 1.072, 21.845], [0.518, 7.435, 21.555], [9.268, 1.072, 21.843], [5.768, 2.511, 23.369], [5.767, 4.953, 23.32], [7.734, 1.469, 18.192], [9.21, 6.096, 19.678], [7.518, 3.657, 22.944], [4.018, 2.185, 21.555], [9.307, 8.051, 16.045], [4.018, 7.434, 21.558], [7.516, 4.908, 21.361], [2.265, 4.952, 23.321], [9.23, 7.286, 17.854], [9.268, 6.322, 21.845], [7.648, 10.224, 19.188], [0.597, 3.147, 17.692], [9.034, 2.971, 15.722], [2.343, 2.141, 17.963], [4.018, 4.681, 19.203], [9.268, 4.95, 23.318], [2.23, 0.879, 19.679], [7.424, 4.906, 19.24], [5.769, 10.203, 23.317], [0.431, 4.564, 19.204], [6.601, 5.933, 15.532], [4.018, 3.657, 22.945], [3.312, 6.206, 11.968], [0.329, 10.138, 15.191], [1.34, 10.484, 16.253], [3.28, 5.597, 15.898], [8.227, 9.759, 14.202], [0.041, 5.585, 17.474], [4.592, 5.441, 15.144], [8.928, 2.1, 18.905], [5.809, 7.757, 16.233], [6.295, 10.085, 17.306], [7.648, 2.861, 15.08], [2.546, 6.927, 15.784], [5.93, 8.598, 17.458], [7.947, 8.27, 13.487], [7.687, 7.017, 14.431], [9.617, 9.2, 14.91], [6.539, 2.355, 16.018], [3.885, 1.017, 12.436], [7.731, 1.886, 13.885], [9.077, 3.564, 19.306], [9.314, 6.975, 14.759], [0.59, 0.33, 17.626]]}, "run_times": ["melt and quench of 2 cells with the learned potential PET-MAD, 64 runs (166 atoms): 2,256 to 5,092 s each on 4 vCPUs (AMD EPYC, Intel Xeon).", "r²SCAN relaxation, 126 runs (166 atoms): 120 to 810 s each on 16 vCPUs (AMD EPYC, Intel Xeon).", "HSE06 single point, 4 runs (166 atoms): 592 to 668 s each on 16 vCPUs (AMD EPYC, Intel Xeon)."]}